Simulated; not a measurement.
{"formula": "Sc2RhGeSi", "space_group": "C2/m", "property": "optical response and colour of a metal", "method": {"name": "r²SCAN", "program": "dft", "known_error": "In our tests on 21 metals, its reflectance near 633 nm missed the measured one by 4 percentage points in the median, but by 19 to 28 in copper, TiN and AuAl₂, and in an earlier test by 38 in VN."}, "notes": ["The spectrum is that of independent particles, without local fields or spin–orbit coupling. The free electrons' damping isn't calculated, but taken as 0.1 eV. The transitions between bands are smeared by 0.1 eV, and their lifetimes, which would smooth peaks and dips, are left out.", "A reflectance is a flat surface's at normal incidence, and the colour is that of its mirror reflection in daylight. They and ε are means over polarisations. The film is free-standing and has that mean ε, and the sunlight is AM1.5G. The sphere is far smaller than the wavelength, and a value for a range is a mean over photon energy.", "The lowest plasmon is taken as the first energy at which ε₁ rises through zero with an ε₂ under 2, or under 5 if that zero is sharp. The strongest peak of energy loss can lie far higher. Over 8 eV ε₁ often grazes zero, so the plasmon can be many eV wide, and another zero could have counted. Its energy hasn't been tested against measurement."], "values": {"unscreened_plasma_energy_of_free_electrons_eV": 2.6, "least_unscreened_plasma_energy_over_polarisations_eV": 2.13, "polarisation_of_plasmon_and_onset": "in the direction in which the crystal conducts best", "lowest_plasmon_eV": 17.16, "interband_onset_eV": null, "reflectance_percent": {"450 nm": 46, "550 nm": 46, "633 nm": 47, "650 nm": 46}, "permittivity_at_633_nm": {"ε1": 5.8, "ε2": 17}, "interband_ε2": {"0.5 eV": 46, "0.75 eV": 28, "1 eV": 23, "1.25 eV": 20, "1.5 eV": 22, "2 eV": 17, "3 eV": 14, "5 eV": 9.9}, "colour_CIELAB": {"L*": 74, "a*": 0, "b*": 1, "C*": 1}, "sunlight_absorbed_by_an_opaque_piece_percent": 50, "daylight_through_a_10_nm_film_percent": 27, "width_of_hyperbolic_range_eV": 0.0, "absorption_of_a_small_sphere_in_water_um2_per_um3": {"400 to 700 nm": 14, "700 to 1350 nm": 5.7}, "mean_interband_ε2_from_800_to_2500_nm": 26}, "structure": {"cell": {"a": 10.129, "b": 4.044, "c": 9.623, "beta": 118.27}, "sites": [["Sc", "4i", 0.0005, 0, 0.1715], ["Sc", "4i", 0.1805, 0, 0.6107], ["Rh", "4i", 0.2718, 0, 0.1245], ["Ge", "4i", 0.4738, 0, 0.6215], ["Si", "4i", 0.3628, 0, 0.9306]], "relaxed_in": "r²SCAN", "starting_structure": "a guess, made by putting other elements into another crystal's structure, and relaxing or resizing it with learned potentials"}, "ground_state": {"method": "r²SCAN", "program": "dft", "energy_above_hull_meV_per_atom": 5, "magnetic_order": "none"}, "notes_on_the_results": {"notes": ["The free electrons' plasma energy is 2.60 eV (2.8 along b, 2.8 at 11° from a and 2.1 at 39° from c). The plasmon is given for light polarised in the direction in which the crystal conducts best. That polarisation's ε₁ first rises through zero at 0.68 eV, but with an ε₂ of 25 that is too damped to count as a plasmon. The lowest zero that is sharp, or has little loss, is the plasmon at 17.16 eV.", "For light polarised in the direction in which the crystal conducts best, the ε₂ of the transitions between bands is already over 1 at 0.3 eV, the lowest energy that is looked at, so no onset is given. A clear window, in which it stays under 1 just above the plasmon, is looked for only where the plasmon lies under 5 eV.", "At 633 nm, depending on the polarisation, the reflectance runs from 43 to 50%, a contrast of 7 points.", "The absorption of a small sphere of it in water has no strong, clear peak between 0.5 and 5 eV, but rises to 49 μm² per μm³ by 5 eV. The sphere's plasmon needs ε₁ near −3.5 and a small ε₂.", "From 4.74 eV to 5.37 eV, ε₁ is negative for one polarisation and positive for another, and that is the widest of several such stretches. But to count as hyperbolic it has to be larger in size than ε₂ in both, and no such range is 0.05 eV wide. Within that stretch it comes nearest at 4.84 eV, where ε is −1.6 + 12i at 40° from c and 1.3 + 10i along b."]}, "run_times": {"this_property": ["r²SCAN single point with independent-particle optics (10 atoms, 450 k-points, 140 bands, k·p interpolation between the k-points): 49 s on 16 vCPUs (AMD EPYC)."]}}